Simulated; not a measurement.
{"formula": "Ru3Al2Si3", "space_group": "P-1", "property": "point defect", "of": {"defect": "Ti on Al's site", "site": ["Al", "2i", 0.4219, 0.6749, 0.0592]}, "method": {"name": "HSE06 supercell at one k-point, with the atoms held where r²SCAN left them after a search in PBEsol, and corrected for its size", "program": "VASP 6.6.1, with our DFT code for the band gap and the permittivities, and pydefect 0.10.1 for the correction", "known_error": "Twelve levels of V to Ni in five semiconductors, none an oxide or halide, lay 0.2 eV too near the valence band on average and up to 0.75."}, "notes": ["Each charge's spin was chosen at a k-point that splits degenerate levels, and in PBEsol unless another came close there, so a higher one may be the true one. Only the nearest neighbours are listed, so longer bonds may be left out.", "The remaining notes are on the crystal's structure and ground state.", "In an intermetallic compound, boride, carbide or silicide of a transition metal, the gap in r²SCAN can be too wide as well as too narrow."], "caution": "Some of these results are doubtful; see the notes after them.", "values": {"host_band_gap_eV": 0.6, "stable_charges": [1, 0], "further_charges_may_be_stable": true, "transition_levels": [{"charges": "+1/0", "above_valence_band_eV": 0.09, "below_conduction_band_eV": 0.52}]}, "structure": {"cell": {"a": 4.756, "b": 6.635, "c": 7.817, "alpha": 102.7, "beta": 106.35, "gamma": 100.59}, "sites": [["Ru", "2i", 0.0399, 0.2886, 0.4217], ["Ru", "2i", 0.1372, 0.32, 0.0571], ["Ru", "2i", 0.3683, 0.0269, 0.2343], ["Al", "2i", 0.048, 0.643, 0.2681], ["Al", "2i", 0.4219, 0.6749, 0.0592], ["Si", "2i", 0.1891, 0.9771, 0.8884], ["Si", "2i", 0.2657, 0.0253, 0.5227], ["Si", "2i", 0.4589, 0.5848, 0.6484]], "relaxed_in": "r²SCAN", "starting_structure": "a guess, made by putting other elements into another crystal's structure, and relaxing or resizing it with learned potentials"}, "ground_state": {"method": "r²SCAN", "program": "our DFT code", "energy_above_hull_meV_per_atom": 0, "magnetic_order": "none"}, "notes_on_the_results": {"notes": ["Charges from +1 to −1 were calculated, in a supercell of 80 atoms whose images lie 10.5 Å apart. There, at one mean-value k-point, away from Γ, VASP relaxed twelve defect structures with PBEsol, and then, with r²SCAN, the best at each charge that the defect held. A relaxation stops, often at its first step in the second functional, once it is predicted to gain under 4 meV more in the first or 8 meV in the second, and that gain is counted. One that runs out of steps may have up to 50 meV left. The size correction (after Kumagai and Oba) uses a static permittivity of 35 to 43 by axis, from our DFT code's perturbation theory with r²SCAN. That functional gives this crystal a direct gap of only 0.19 eV, so the permittivity is a rough one, from a coarse k-mesh that avoids the points of high symmetry. Of two sites it is on the one that is lowest at a charge of +1, by 0.25 eV in PBEsol. Its other charges were started only there, and on another site its levels may differ.", "VASP then ran HSE06 on three of the defect's structures and on the perfect cell, with the atoms held. Those are the states that were stable in r²SCAN or might become so, with any other spin that lay lowest in PBEsol but that neither of the two could hold, and the hybrid hasn't tested any other charge. The valence-band top is the perfect cell's highest level, moved by r²SCAN's step from its k-point to the true top, and the gap of 0.6 eV is HSE06's by our DFT code.", "A charge of −1 isn't counted, since its last carriers may belong to the host, and stay near the defect only in so small a cell. But it may be a real state of the defect.", "As the Fermi level rises through the gap, the defect's charge seems to go from +1 to 0, then −1. (+1/0) lies 0.09 eV above the valence-band top and 0.52 eV below the conduction-band bottom. (0/−1) isn't settled, and came out 0.46 eV above the valence-band top and 0.14 eV below the conduction-band bottom.", "Counting from the valence-band top, the study from r²SCAN's energies, in the same gap, has (+1/0) at 0.21 eV.", "At a charge of +1, it has 4 Ru at 2.49 to 2.55 Å, 2 Si at 2.57 to 2.77 Å and 3 Al at 2.68 to 2.91 Å, where Al had 4 Ru at 2.49 to 2.57 Å, 2 Si at 2.55 to 2.86 Å and 3 Al at 2.62 to 2.94 Å. At a charge of 0, with one unpaired electron and 66% of the atoms' spin on one Ti, it has 4 Ru at 2.48 to 2.68 Å, 3 Si at 2.58 to 2.78 Å and 3 Al at 2.67 to 2.96 Å, where Al had 4 Ru at 2.49 to 2.57 Å, 2 Si at 2.55 to 2.86 Å and 3 Al at 2.62 to 2.94 Å, and lies 0.5 Å off the site. At a charge of −1, it has 4 Ru at 2.48 to 2.70 Å, 3 Si at 2.55 to 2.67 Å and 3 Al at 2.66 to 3.00 Å, where Al had 4 Ru at 2.49 to 2.57 Å, 2 Si at 2.55 to 2.86 Å and 3 Al at 2.62 to 2.94 Å, and lies 0.5 Å off the site.", "Where Ti has a partly filled d or f shell, its levels are less sure, since its structures and spins come from semilocal functionals, and a hybrid too can misplace such a shell. At a charge of −1 the extra electrons spread widely from each of the search's usual starting structures that settled in PBEsol, whose conduction band lies too low. A DX centre isn't ruled out.", "The level (+1/0) lies so near the valence-band top that the charge +1 may not be stable."]}, "run_times": {"this_property": ["Our DFT code, r²SCAN single point (16 atoms, 45 k-points): 10 s on 4 vCPUs (AMD EPYC).", "Our DFT code, HSE06 single point with band energies, 2 runs (16 atoms, 72 k-points): 4.1 min (bands at 5 k-points) and 4.9 min (bands at 7 k-points) on 16 vCPUs (AMD EPYC).", "Our DFT code, r²SCAN single point with band energies (16 atoms, 96 k-points, bands at 4 k-points): 7 s on 16 vCPUs (AMD EPYC).", "Our DFT code, r²SCAN DFPT permittivity and Born charges with their ground state (16 atoms, 45 k-points): 2.4 min on 16 vCPUs (AMD EPYC).", "Our DFT code, r²SCAN DFPT Γ-point phonons with their ground state (16 atoms, 45 k-points): 44 s on 16 vCPUs (AMD EPYC).", "pydefect, finite-size charge corrections, 13 runs: 3 s each on 4 vCPUs (AMD EPYC), summing to 39 s.", "Its runs, timed or not, include those on the perfect crystal, and the semilocal search for the defect's structures."]}}